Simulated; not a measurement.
{"formula": "MnCo", "space_group": "Cmmm", "property": "magnetic moments under pressure", "method": {"name": "r²SCAN, from cells of slightly less and more volume with the shape and atoms relaxed, at 0 K", "program": "dft", "known_error": "In our tests of r²SCAN on three strongly magnetic metals, the net moment's fall with pressure was within 12% of the measured one in two of them, but three times too small in YFe₂, and in 29 crystals whose d ln m/d ln V was 1 or more, another meta-GGA found no magnetic order in half, and typically differed by a factor of two in the rest."}, "notes": ["r²SCAN can give V, Cr or Mn moments that are too large, or that the real metal lacks, and may then make it far too soft. In one test, on ten metals in which a third or more of the atoms were of those elements and had at least 1 μB, three bulk moduli were 24 to 43% below the measured ones, and the rest within 18%.", "The remaining notes are on the crystal's structure and ground state.", "r²SCAN puts the magnetic metals Cr, Fe and Co too low in energy beside many of their compounds, so one that has been made can seem unstable, most of all where that element is among its competing phases.", "r²SCAN can give a metal moments that are too large, or that the real one lacks, and can choose the wrong order.", "r²SCAN's large moments on Mn made several metals' volumes over 5% too large in our tests."], "caution": "The crystal's structure or ground state is in some doubt; see the notes after the results.", "values": {"log_moment_slope_with_log_volume": 0.68, "hydrostatic_bulk_modulus_GPa": 153}, "structure": {"cell": {"a": 2.915, "b": 12.122, "c": 4.023}, "sites": [["Mn", "2a", 0, 0, 0], ["Mn", "4j", 0, 0.1631, 0.5], ["Co", "2c", 0.5, 0, 0.5], ["Co", "4i", 0, 0.3304, 0]], "relaxed_in": "r²SCAN", "starting_structure": "a calculated one from the Alexandria database"}, "ground_state": {"method": "r²SCAN", "program": "dft", "energy_above_hull_meV_per_atom": 81, "magnetic_order": "antiferromagnetic"}, "notes_on_the_results": {"notes": ["With 2% less and more volume (steps of 0.02 in ln V), and the shape and atoms relaxed, in the same magnetic order, the pressure changes by +3.21 and −2.91 GPa, which is a bulk modulus of 153 GPa. Each 1% of volume changes a by 0.32%, b by 0.35% and c by 0.33%.", "The integral of the spin density's size, which is 2.51 μB per atom, changes by −1.38% when squeezed and by +1.36% when stretched, so d ln m/d ln V is 0.68.", "The remaining notes are on the crystal's structure and ground state.", "The crystal's relaxation moved far from the starting structure.", "Another structure of this formula, one from the Materials Project in space group Pm-3m, lies 10 meV per atom below the crystal.", "Against the structure on which the magnetic orders were first compared, the lowest one's relaxation strains the crystal by up to 2.4% and shifts atoms by up to 0.07 Å."]}, "run_times": {"this_property": ["r²SCAN relaxation in a fixed cell, 6 runs (12 atoms, 594 k-points, spin-polarised): from 13 s (1 step) to 29 s (3 steps) on 16 vCPUs (AMD EPYC), summing to 1.9 min."]}}